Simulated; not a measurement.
{"formula": "CaScGe2", "space_group": "Amm2", "property": "electric field gradients and quadrupole couplings", "method": {"name": "r²SCAN", "program": "dft", "known_error": "In our tests on 74 crystals, 83 quadrupole couplings of various elements lay typically 10% from the measured ones, and within 25% four times in five, though small ones can be far off."}, "notes": ["The gradients are for atoms at rest. Vzz is the tensor's principal value of largest size. A coupling is the size of eQVzz/h, for the isotope's tabulated quadrupole moment Q (Stone, IAEA, INDC(NDS)-0833, 2021). A site's number counts its element's sites in the structure's order."], "caution": "Some of these results are doubtful; see the notes after them.", "values": {"sites": {"Ca": {"Vzz_1e21_V_per_m2": -0.65, "asymmetry": 0.35, "isotope": "43Ca", "quadrupole_coupling_size_MHz": 0.644, "highest_NQR_line_MHz": 0.136}, "Sc": {"Vzz_1e21_V_per_m2": 0.85, "asymmetry": 0.28, "Vzz_axis": "along c (towards a neighbouring Ge)", "isotope": "45Sc", "quadrupole_coupling_size_MHz": 4.51, "highest_NQR_line_MHz": 0.959}, "Ge1": {"Vzz_1e21_V_per_m2": -8.38, "asymmetry": 0.07, "isotope": "73Ge", "quadrupole_coupling_size_MHz": 39.7, "highest_NQR_line_MHz": 6.62}, "Ge2": {"Vzz_1e21_V_per_m2": -11.6, "asymmetry": 0.41, "isotope": "73Ge", "quadrupole_coupling_size_MHz": 55.1, "highest_NQR_line_MHz": 9.05}}}, "structure": {"cell": {"a": 3.853, "b": 4.249, "c": 10.546}, "sites": [["Ca", "2a", 0, 0, 0], ["Sc", "2b", 0.5, 0, 0.2727], ["Ge", "2a", 0, 0, 0.7271], ["Ge", "2b", 0.5, 0, 0.5644]], "relaxed_in": "r²SCAN", "starting_structure": "a guess, made by putting other elements into a known structure and scaling its cell"}, "ground_state": {"method": "r²SCAN", "program": "dft", "energy_above_hull_meV_per_atom": 104, "magnetic_order": "none"}, "notes_on_the_results": {"notes": ["At Ca, Ge1 and Ge2, a coarser mesh of k-points may change the gradient by up to a quarter, or by 0.04 × 10²¹ V/m² where it is small."]}, "run_times": {"this_property": ["r²SCAN single point with electric field gradients, 2 runs (4 atoms): 15 s (4,680 k-points) and 45 s (12,160 k-points) on 16 vCPUs (AMD EPYC)."]}}